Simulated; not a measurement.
{"formula": "RbLaSe2", "space_group": "R-3m", "property": "phonon spectrum", "method": {"name": "harmonic phonons by finite displacements in r²SCAN+rVV10", "program": "The DFT code for the forces and phonopy 4.13 for the interpolation, with our own scripts for the force constants and sums", "known_error": "In our tests of r²SCAN on insulators without moments, the highest optical frequency at Γ, without any longitudinal shift, was typically 1.3% from the measured one (91 crystals) and the entropy at 298 K 1.2% (62), with nine in ten within about 6 and 4%, but one soft polar mode was 30% too low."}, "notes": ["The force constants are from frozen waves at 8 distinct wavevectors, on a superlattice that is at least 17 Å across.", "The LO–TO splitting is from Born charges and ε∞ found by perturbation theory with r²SCAN.", "The optical frequencies at Γ are without the shift of the longitudinal modes.", "The sums over the modes are given whether or not the crystal survives to each temperature, and leave out anharmonicity and thermal expansion.", "An instability between the calculated wavevectors could be missed, as could a weak one to a uniform strain.", "The Debye temperature is that of a Debye spectrum with the same mean frequency, and can lie far from the usual one, which rests on the sound waves.", "The dispersion's lines are in the reciprocal axes of the conventional cell, and run from Γ up to the wave that doubles the primitive cell. A point with * is interpolated, which is least sure for the lowest branches, and can make a real mode imaginary. At ζ = 0 the longitudinal modes have their shift for that direction.", "Wavevectors q are in the reciprocal axes of the conventional cell.", "The remaining notes are on the crystal's structure and ground state.", "The gap in r²SCAN+rVV10 is typically 20 to 30% too narrow, by our tests."], "structure": {"cell": {"a": 4.44, "c": 23.639}, "sites": [["Rb", "3a", 0, 0, 0], ["La", "3b", 0, 0, 0.5], ["Se", "6c", 0, 0, 0.235]], "relaxed_in": "r²SCAN+rVV10", "starting_structure": "a measured one from the Crystallography Open Database"}, "values": {"has_imaginary_modes": false, "highest_frequency_cm-1": 198, "optical_frequencies_at_gamma_cm-1": [71, 71, 106, 118, 118, 123, 123, 149, 167], "highest_longitudinal_frequency_at_gamma_cm-1": 198, "frequencies_at_zone_boundary_cm-1": {"q = (0, 0, 3/2)": [35, 35, 57, 59, 59, 92, 121, 121, 123, 123, 161, 192], "q = (0, 1/2, 1)": [54, 56, 78, 83, 85, 115, 116, 121, 126, 132, 154, 167], "q = (1/2, 0, 1/2)": [63, 70, 71, 83, 86, 107, 119, 124, 124, 132, 154, 167]}, "dispersion_cm-1": {"(ζ, 0, 0)": {"ζ = 0": [0, 0, 0, 71, 71, 106, 118, 118, 123, 149, 167, 198], "ζ = 3/8*": [61, 63, 69, 79, 87, 103, 120, 124, 127, 133, 146, 178], "ζ = 3/4": [36, 42, 67, 73, 86, 102, 117, 126, 127, 140, 156, 174], "ζ = 9/8*": [35, 41, 54, 60, 70, 97, 118, 122, 125, 139, 162, 185], "ζ = 3/2": [54, 56, 78, 83, 85, 115, 116, 121, 126, 132, 154, 167]}, "(ζ, ζ, 0)": {"ζ = 0": [0, 0, 0, 71, 71, 106, 118, 118, 123, 149, 167, 198], "ζ = 1/6*": [42, 60, 73, 73, 86, 94, 120, 121, 131, 143, 146, 183], "ζ = 1/4": [58, 74, 74, 80, 95, 108, 117, 122, 130, 142, 144, 164], "ζ = 1/3*": [69, 72, 73, 83, 106, 106, 119, 120, 127, 147, 147, 151], "ζ = 1/2": [54, 56, 78, 83, 85, 115, 116, 121, 126, 132, 154, 167]}, "(0, 0, ζ)": {"ζ = 0": [0, 0, 0, 71, 71, 118, 118, 123, 123, 123, 149, 194], "ζ = 3/8*": [12, 12, 18, 69, 69, 119, 119, 119, 123, 123, 152, 194], "ζ = 3/4*": [23, 23, 36, 65, 65, 109, 119, 119, 123, 123, 156, 193], "ζ = 9/8*": [31, 31, 50, 61, 61, 98, 120, 120, 123, 123, 160, 192], "ζ = 3/2": [35, 35, 57, 59, 59, 92, 121, 121, 123, 123, 161, 192]}}, "density_of_states": {"bin_width_cm-1": 10, "percent_of_modes": [0, 0, 1, 2, 3, 6, 8, 11, 8, 4, 5, 9, 15, 7, 8, 4, 3, 3, 2, 0]}, "mean_frequency_cm-1": 106, "mean_frequency_by_element_cm-1": {"Rb": 78, "La": 108, "Se": 119}, "debye_temperature_of_the_mean_frequency_K": 204, "widest_gap_cm-1": 0, "zero_point_energy_meV_per_atom": 19.8, "vibrational_free_energy_meV_per_atom": {"50 K": 19, "100 K": 12, "200 K": -16, "298 K": -56, "600 K": -223, "1000 K": -504}, "vibrational_entropy_J_per_K_mol_atoms": {"50 K": 7.1, "100 K": 18.7, "200 K": 34.2, "298 K": 43.8, "600 K": 61.0, "1000 K": 73.7}, "isochoric_heat_capacity_J_per_K_mol_atoms": {"50 K": 12.5, "100 K": 20.3, "200 K": 23.6, "298 K": 24.3, "600 K": 24.8, "1000 K": 24.9}, "isochoric_specific_heat_at_298_K_J_per_g_K": 0.255, "mean_on_site_force_constant_N_per_m": {"Rb": 33, "La": 112, "Se": 71}, "rms_displacement_along_one_axis_at_298_K_Å": {"Rb": 0.134, "La": 0.097, "Se": 0.105}, "rms_displacement_along_one_axis_at_0_K_Å": {"Rb": 0.052, "La": 0.037, "Se": 0.045}, "rms_displacement_by_axis_at_298_K_Å": {"Rb": {"c": 0.12, "perpendicular to c": 0.14}, "La": {"c": 0.11, "perpendicular to c": 0.09}, "Se": {"c": 0.108, "perpendicular to c": 0.104}}}, "ground_state": {"method": "r²SCAN+rVV10", "program": "dft", "energy_above_hull_meV_per_atom": 0, "magnetic_order": "none"}, "notes_on_the_results": {"notes": ["The zone's boundary is listed only where a wave doubles the cell. The softest mode there has 54% of its kinetic energy on La and 46% on Se, and moves the atoms mostly perpendicular to c. La moves furthest.", "The spectrum has no gap wider than 6 cm⁻¹."]}, "run_times": {"this_property": ["r²SCAN+rVV10 single point, 7 runs (4 atoms, 256 k-points): 10 to 35 s each on 4 vCPUs (AMD EPYC), summing to 3.0 min.", "r²SCAN+rVV10 single point, 27 runs: from 12 s (8 atoms, 128 k-points) to 36 s (16 atoms, 64 k-points) on 16 vCPUs (AMD EPYC), summing to 11 min.", "r²SCAN DFPT permittivity and Born charges with their ground state (4 atoms, 108 k-points, further k-points of its own for the field's response): 20 s on 4 vCPUs (AMD EPYC).", "phonopy, phonon spectrum and thermal properties from given force constants (4 atoms): 2 s on 4 vCPUs (AMD EPYC).", "phonopy, phonon density of states from given force constants (4 atoms): 1 s on 4 vCPUs (AMD EPYC).", "phonopy, phonon dispersion from given force constants (4 atoms): 2 s on 4 vCPUs (AMD EPYC).", "Together these used 3.1 vCPU-hours."]}}